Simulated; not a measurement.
{"formula": "Sr3La4O9", "space_group": "Cc", "property": "Seebeck coefficient against doping and temperature", "of": {"carriers": "holes"}, "method": {"name": "Boltzmann equation at a constant relaxation time, on r²SCAN's bands with spin–orbit coupling", "program": "The DFT code and BoltzTraP2 26.3.1", "known_error": "In our only tests with gaps over 1 eV in r²SCAN, on three oxides and TiCoSb, whose gaps reach 2.2 eV, it fell short of all 14 measured coefficients, typically by a third. Our checks add no k-points between the lines that a note describes, so a value can occasionally be off by several times what they show, above all where many bands cross near an edge, as in a supercell."}, "notes": ["Each mass is that of one parabolic band with as many holes and the same conductivity or Seebeck coefficient.", "The values without an axis are for grains of all orientations side by side. In so low a symmetry the axes are the conductivity's principal ones, which are found anew at each doping and temperature.", "While one sign of carrier conducts, the coefficient depends on how the relaxation time changes with energy, and not on its length. The second set of values has scattering in proportion to the density of states, which in doped crystals missed measurements by more, nearly always falling short, and sometimes had the wrong sign.", "Doping only moves the Fermi level in the static crystal's bands, which is crude at 10²¹ per cm³. Phonon drag and polarons are left out, and whether the crystal can be so doped or so heated isn't calculated.", "The remaining notes are on the crystal's structure and ground state.", "The gap in r²SCAN is typically 20 to 30% too narrow, by our tests."], "caution": "Some of these results are doubtful; see the notes after them.", "values": {"net_doping_per_cm3": [1e+18, 1e+19, 1e+20, 1e+21], "seebeck_coefficient_microvolt_per_K": {"300 K": [704, 505, 308, 117], "600 K": [774, 576, 378, 184], "900 K": [823, 624, 426, 231]}, "seebeck_coefficient_with_scattering_by_density_of_states_microvolt_per_K": {"300 K": [653, 455, 261, 78], "600 K": [729, 531, 333, 137], "900 K": [778, 579, 381, 185]}, "seebeck_coefficient_by_axis_microvolt_per_K": {"best conducting": {"300 K": [703, 505, 307, 112], "600 K": [769, 571, 373, 178], "900 K": [818, 620, 422, 227]}, "second": {"300 K": [707, 509, 317, 166], "600 K": [806, 608, 410, 216], "900 K": [840, 641, 443, 245]}, "third": {"300 K": [709, 511, 317, 133], "600 K": [796, 597, 400, 208], "900 K": [852, 654, 456, 262]}}, "conductivity_over_relaxation_time_1e18_per_ohm_m_s": {"300 K": [0.007, 0.07, 0.69, 5.8], "600 K": [0.0043, 0.043, 0.42, 3.7], "900 K": [0.003, 0.03, 0.29, 2.7]}, "conductivity_over_relaxation_time_by_axis_1e18_per_ohm_m_s": {"best conducting": {"300 K": [0.018, 0.18, 1.8, 15], "600 K": [0.011, 0.11, 1.1, 9.3], "900 K": [0.0073, 0.073, 0.72, 6.6]}, "second": {"300 K": [0.0018, 0.018, 0.17, 1.5], "600 K": [0.0014, 0.014, 0.14, 1.3], "900 K": [0.0011, 0.011, 0.11, 1.0]}, "third": {"300 K": [0.00095, 0.0094, 0.092, 0.81], "600 K": [0.00065, 0.0065, 0.065, 0.59], "900 K": [0.00051, 0.0051, 0.05, 0.47]}}, "fermi_level_below_the_valence_band_top_eV": {"300 K": [-0.15, -0.09, -0.03, 0.05], "600 K": [-0.37, -0.25, -0.13, 0.0], "900 K": [-0.6, -0.43, -0.25, -0.06]}, "conductivity_mass_in_electron_masses": {"300 K": [4.0, 4.0, 4.1, 4.9], "600 K": [6.5, 6.5, 6.6, 7.6], "900 K": [9.5, 9.5, 9.6, 11]}, "seebeck_mass_in_electron_masses": {"300 K": [5.1, 5.1, 5.0, 4.4], "600 K": [4.4, 4.4, 4.4, 4.2], "900 K": [4.3, 4.3, 4.3, 4.2]}, "highest_power_factor_over_relaxation_time_1e10_W_per_m_K2_s": {"300 K": 9.6, "600 K": 13, "900 K": 14}, "doping_at_that_power_factor_per_cm3": {"300 K": 5e+20, "600 K": 9e+20, "900 K": 1e+21}, "seebeck_coefficient_at_that_power_factor_microvolt_per_K": {"300 K": 180, "600 K": 190, "900 K": 231}, "gap_of_these_bands_eV": 4.28}, "structure": {"cell": {"a": 11.781, "b": 7.293, "c": 13.427, "beta": 115.21}, "sites": [["Sr", "4a", 0, 0.0652, 0], ["Sr", "4a", 0.0964, 0.1603, 0.276], ["Sr", "4a", 0.1809, 0.4188, 0.9453], ["La", "4a", 0.0961, 0.3593, 0.6592], ["La", "4a", 0.3056, 0.1249, 0.5674], ["La", "4a", 0.3541, 0.3124, 0.225], ["La", "4a", 0.376, 0.1292, 0.863], ["O", "4a", 0.0643, 0.1377, 0.847], ["O", "4a", 0.0927, 0.2656, 0.4725], ["O", "4a", 0.1281, 0.3467, 0.1071], ["O", "4a", 0.1983, 0.0576, 0.682], ["O", "4a", 0.2924, 0.4299, 0.8196], ["O", "4a", 0.3316, 0.1756, 0.3971], ["O", "4a", 0.3696, 0.1863, 0.0443], ["O", "4a", 0.3823, 0.4195, 0.622], ["O", "4a", 0.481, 0.0244, 0.7516]], "relaxed_in": "r²SCAN", "starting_structure": "a calculated one from the Materials Project"}, "ground_state": {"method": "r²SCAN", "program": "dft", "energy_above_hull_meV_per_atom": 38, "magnetic_order": "none"}, "notes_on_the_results": {"notes": ["The bands have a gap of 4.28 eV, against a gap of 4.29 eV without spin–orbit coupling. r²SCAN puts empty f bands too low and filled ones too high, so these results would be unreliable if the narrow f bands of La lay near a band edge, which this calculation doesn't tell.", "The sums count the calculated bands' states within 1.2 eV of the band edges, with BoltzTraP2's limit on the Fermi function's argument (fd._FD_XMAX) set to 60. For the second set, our script finds the mean squared velocity at each energy in bins of 0.005 meV, on up to eight randomly shifted k-meshes.", "BoltzTraP2 interpolated the bands from 767 k-points that symmetry leaves distinct, and misses further points near the edges by about 1 meV. The crystal's lattice planes lie up to 12.1 Å apart, so each k-point near a band edge was put on a line of 16 across the zone, at right angles to those planes. As a check, the sums were repeated with lines of half as many, and with a Fourier series that is smoother from one line to the next, each time with other random shifts. That changes the given tables of Seebeck coefficients and conductivities by 3% or less, with a coefficient's size taken as at least 86 μV/K and at most 500.", "The highest power factor is sought among the dopings of 10¹⁷ to 10²¹ per cm³ that give the coefficient the carriers' own sign, and leave the Fermi level within 0.5 eV of the gap. At 900 K it is still rising at one of those limits."]}, "run_times": {"this_property": ["r²SCAN+SOC single point with band energies, 2 runs (32 atoms, 24 k-points): 2.2 min (bands at 25 k-points) and 3.2 min (bands at 84 k-points) on 16 vCPUs (AMD EPYC).", "r²SCAN+SOC single point with band energies, 5 runs (32 atoms, 24 k-points, bands at 140 k-points): 6.4 to 12 min each on 16 vCPUs (Intel Xeon), summing to 43 min.", "BoltzTraP2, band interpolation and Boltzmann transport, 3 runs (32 atoms, 90 bands): from 51 s to 2.4 min (both of those: 767 irreducible k-points) on 4 vCPUs (AMD EPYC), summing to 4.9 min.", "Together these used 13 vCPU-hours."]}}